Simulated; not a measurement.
{"formula": "BaCaSi", "space_group": "Pnma", "property": "electric field gradients and quadrupole couplings", "method": {"name": "r²SCAN", "program": "dft", "known_error": "In our tests on 74 crystals, 83 quadrupole couplings of various elements lay typically 10% from the measured ones, and within 25% four times in five, though small ones can be far off."}, "notes": ["The gradients are for atoms at rest. Vzz is the tensor's principal value of largest size. A coupling is the size of eQVzz/h, for the isotope's tabulated quadrupole moment Q (Stone, IAEA, INDC(NDS)-0833, 2021)."], "caution": "The crystal's structure or ground state is in some doubt; see the notes after the results.", "structure": {"cell": {"a": 8.569, "b": 5.076, "c": 9.125}, "sites": [["Ba", "4c", 0.0273, 0.25, 0.1768], ["Ca", "4c", 0.1418, 0.25, 0.5754], ["Si", "4c", 0.2825, 0.25, 0.8927]], "relaxed_in": "r²SCAN", "starting_structure": "a calculated one from the Materials Project"}, "values": {"sites": {"Ba": {"Vzz_1e21_V_per_m2": 7.79, "asymmetry": 0.39, "Vzz_axis": "at 29° to its shortest bond (to Si)", "isotope": "137Ba", "quadrupole_coupling_size_MHz": 44.5, "highest_NQR_line_MHz": 22.8}, "Ca": {"Vzz_1e21_V_per_m2": -0.32, "asymmetry": 0.3, "isotope": "43Ca", "quadrupole_coupling_size_MHz": 0.319, "highest_NQR_line_MHz": 0.068}, "Si": {"Vzz_1e21_V_per_m2": 0.53, "asymmetry": 0.07}}}, "ground_state": {"method": "r²SCAN", "program": "dft", "energy_above_hull_meV_per_atom": 0, "magnetic_order": "none"}, "notes_on_the_results": {"notes": ["The remaining notes are on the crystal's structure and ground state.", "In r²SCAN, a gap as narrow as this crystal's is often half the real one, or less."]}, "run_times": {"this_property": ["r²SCAN single point with electric field gradients (12 atoms, 90 k-points): 20 s on 4 vCPUs (AMD EPYC)."]}}